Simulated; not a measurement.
{"formula": "Li2Pd5Sn", "space_group": "I4/mmm", "property": "electric field gradients and quadrupole couplings", "method": {"name": "r²SCAN", "program": "our DFT code", "known_error": "In our tests on 74 crystals, 83 quadrupole couplings of various elements lay typically 10% from the measured ones, and within 25% four times in five, though small ones can be far off."}, "notes": ["The gradients are for atoms at rest. Vzz is the tensor's principal value of largest size. A coupling is the size of eQVzz/h, for the isotope's tabulated quadrupole moment Q (Stone, IAEA, INDC(NDS)-0833, 2021). A site's number counts its element's sites in the structure's order.", "Spin–orbit coupling is left out, which can move the gradients at and beside Sn. In our tests it moved some heavy elements' by next to nothing, and Bi's in Bi₂Se₃ by over half."], "caution": "Some of these results are doubtful; see the notes after them.", "values": {"sites": {"Li": {"Vzz_1e21_V_per_m2": -0.04}, "Pd1": {"Vzz_1e21_V_per_m2": 1.52, "asymmetry": 0.0, "isotope": "105Pd", "quadrupole_coupling_size_MHz": 24.3, "highest_NQR_line_MHz": 7.3}, "Pd2": {"Vzz_1e21_V_per_m2": -4.45, "asymmetry": 0.1, "isotope": "105Pd", "quadrupole_coupling_size_MHz": 71.0, "highest_NQR_line_MHz": 21.2}, "Sn": {"Vzz_1e21_V_per_m2": 2.91, "asymmetry": 0.0}}}, "structure": {"cell": {"a": 6.362, "c": 5.94}, "sites": [["Li", "4c", 0, 0.5, 0], ["Pd", "2a", 0, 0, 0], ["Pd", "8f", 0.25, 0.25, 0.25], ["Sn", "2b", 0, 0, 0.5]], "relaxed_in": "r²SCAN", "starting_structure": "a calculated one from the Alexandria database"}, "ground_state": {"method": "r²SCAN", "program": "our DFT code", "energy_above_hull_meV_per_atom": 25, "magnetic_order": "none"}, "notes_on_the_results": {"notes": ["The gradient at Pd1 and Pd2 is what is left of large parts that cancel. In our repeats of gradients over 0.3 × 10²¹ V/m² that passed our other checks, our DFT code's and VASP's sizes differed by over a quarter at 3 of 36 sites of Pd and 12 of 55 of Pt.", "At Pd1, Pd2 and Sn, a coarser mesh of k-points may change the gradient by up to a quarter, or by 0.04 × 10²¹ V/m² where it is small.", "At Li the asymmetry comes out as 0.17, with Vzz at right angles to c, and 7Li's coupling and highest NQR line as 0.038 and 0.019 MHz. Only Vzz is given as a value, and it shows only that the gradient is near zero, since in a metal so small a one may be mostly the k-mesh's noise.", "The remaining notes are on the crystal's structure and ground state.", "The crystal lies 25 meV per atom above another structure of this formula, one built by analogy with a form of Li₂Pd₅Si, in space group Pbam."]}, "run_times": {"this_property": ["Our DFT code, r²SCAN single point with electric field gradients (8 atoms, 15×15×15 k-mesh): 13 s on 16 vCPUs (Intel Xeon).", "Our DFT code, r²SCAN single point with electric field gradients (8 atoms, 1,536 k-points): 20 s on 4 vCPUs (Intel Xeon).", "Together these used 4.8 vCPU-minutes."]}}